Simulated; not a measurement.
{"formula": "Y2Ge2O7", "space_group": "Fd-3m", "property": "point defect", "of": {"defect": "interstitial H"}, "method": {"name": "r²SCAN supercell at one k-point, searched from several starting structures in PBEsol, corrected for its size, and set against HSE06's band edges", "program": "VASP 6.6.1, with our DFT code for the band edges and the permittivity, and pydefect 0.10.1 for the correction", "known_error": "Hydrogen's levels were 0.07 eV from measured ones on average in eight semiconductors, though in wide gaps it came out deep where a shallow state is also seen; formation energies were 0.5 eV off for Schottky and Frenkel pairs, nearly all in halides, and a like calculation of neutral oxygen vacancies was 0.8 eV off."}, "notes": ["Charges from +1 to −1 were calculated, in a supercell of 88 atoms whose images lie 9.9 Å apart. There, at one mean-value k-point, away from Γ, VASP relaxed twelve defect structures with PBEsol, and then, with r²SCAN, the best at each charge that the defect held. A relaxation stops, often at its first step in the second functional, once it is predicted to gain under 4 meV more in the first or 8 meV in the second, and that gain is counted. One that runs out of steps may have up to 50 meV left. The size correction (after Kumagai and Oba) uses a static permittivity of 16.7.", "Only its likeliest places were calculated, so a lower one may have been missed. Only the nearest neighbours are listed, so longer bonds may be left out. HSE06 often makes so wide a gap too narrow, by a few tenths of an eV or, in the widest, by over 2 eV, so levels may lie further from one edge or both than is given, and one just inside the true gap may be missed. The edges' error also passes into the formation energies of charged states, and of those with a shallow or localised carrier.", "The remaining notes are on the crystal's structure and ground state.", "The gap in r²SCAN is typically 20 to 30% too narrow, by our tests."], "structure": {"origin_choice": 2, "cell": {"a": 9.915}, "sites": [["Y", "16c", 0, 0, 0], ["Ge", "16d", 0.5, 0.5, 0.5], ["O", "8a", 0.125, 0.125, 0.125], ["O", "48f", 0.4236, 0.125, 0.125]], "relaxed_in": "r²SCAN", "starting_structure": "a calculated one from the Materials Project"}, "values": {"host_band_gap_eV": 5.19, "stable_charges": [1, -1], "transition_levels": [{"charges": "+1/-1", "above_valence_band_eV": 4.14, "below_conduction_band_eV": 1.05}], "formation_energy_with_fermi_level_at_valence_band_top_eV": {"+1": -1.6, "-1": 6.68}, "formation_energy_with_fermi_level_in_mid_gap_eV": 0.99, "growth_for_these_energies": {"favours_the_defect": "most", "chemical_potentials_from_elements_at_0_K_eV": {"H": -0.71}, "in_equilibrium_with": ["H₂ gas at 1000 K and 1 bar"]}}, "ground_state": {"method": "r²SCAN", "program": "our DFT code", "energy_above_hull_meV_per_atom": 0, "magnetic_order": "none"}, "notes_on_the_results": {"notes": ["Aligned by the mean electrostatic potential, HSE06's valence-band top lies 0.81 eV below r²SCAN's, and its conduction-band bottom 0.31 eV above r²SCAN's, whose gap is 4.07 eV with the supercell's settings. Unless it is said below, a deep level stays put while those edges move, so its depth changes by that edge's shift.", "The level (+1/−1) takes more than one electron at once (negative U), and there the charge 0 lies 1.03 eV higher by a hydrogen-like estimate.", "At a charge of +1, it has 1 O at 0.99 Å. At a charge of −1, it has 7 O at 2.07 to 2.43 Å and 3 Y at 2.13 Å.", "H₂ is taken as no richer than at 1000 K and 1 bar, and all else is at 0 K. Steam and hydrogen's other gaseous compounds are counted only as solids at 0 K, so in a crystal that hydrogen reduces easily the true formation energy is higher. With the Fermi level less than 1.60 eV above the valence-band top its energy is below zero, so it would form until it had pushed the Fermi level back."]}, "run_times": {"this_property": ["Our DFT code, r²SCAN single point (22 atoms, 4×4×4 k-mesh): 6 s on 4 vCPUs (Intel Xeon 6975P-C).", "Our DFT code, HSE06 single point with band energies, 2 runs (22 atoms, 3×3×3 k-mesh, bands at 1 k-point): 18 to 24 s each on 16 vCPUs (AMD EPYC).", "Our DFT code, r²SCAN single point with band energies (22 atoms, 4×4×4 k-mesh, bands at 4 k-points): 7 s on 4 vCPUs (Intel Xeon 6975P-C).", "Our DFT code, r²SCAN DFPT Γ-point phonons, permittivity and Born charges with their ground state (22 atoms, 4×4×4 k-mesh, further k-points of its own for the field's response): 7.3 min on 4 vCPUs (AMD EPYC 7R43).", "pydefect, finite-size charge corrections, 18 runs: 2 to 4 s each on 4 vCPUs, summing to 44 s.", "Its runs, timed or not, include those on the perfect crystal, and any on an element, but not those behind its hull of competing phases."]}}